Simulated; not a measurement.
{"material": "amorphous Ga₂Hf₂O₇ on Si₃Ge", "family": "amorphous insulators on silicon, germanium and other cubic channels", "design": {"channel": "Si3Ge", "host": "Hf", "guest": "Ga", "share": 0.5, "nitrogen": 0}, "what": "one cell of amorphous Ga₂Hf₂O₇", "formula": "Ga20Hf20O70", "method": "Quenched from the melt with the learned potential PET-MAD, which also gave the vibrations, and relaxed with its cell in r²SCAN (our DFT code). The gap with vibrations is from one snapshot, so its difference from the gap at rest is noisy. A gap is at Γ. It passes over one filled level for every 20 anions, and up to as many empty ones that are spread over fewer than ten atoms. The optical permittivity is from r²SCAN in VASP.", "check_against_measurements": {"summary": "This method failed its check, against internal photoemission from one group on 12 channels and photoemission from seven groups on silicon. Between channels, a change in the insulator's conduction edge over the channel's valence edge was 0.68 eV off (root mean square), where 0.5 was allowed and predicting no change gives 0.70. A change of insulator was 0.69 eV off for electrons, against 0.64, and 0.87 for holes, against 0.92. Without silica, both were about twice as far off as predicting no change. Against internal photoemission, the conduction edges of insulators other than silica lay 0.5 eV too low on silicon, on average, and 0.5 eV too high on germanium. Barriers for holes were 0.7 eV too high on average, and Al₂O₃'s and HfO₂'s on silicon 0.9 to 2.3 eV too high. Nine of the alloy channels weren't compared, SiGe among them. The channel's gap, which the barrier for electrons subtracts, is unchecked, as are the density, the permittivity and the bonds.", "properties": {}}, "caveats": ["By our own rule, a cell is partly crystallised if its cations' strongest Bragg peak is over half a perfect crystal's. Glassy ones have 0.15 to 0.4 of it, and some lie between.", "The hybrid's gaps of these glasses can miss those of real films by about 2 eV either way. Silica's is 9.9 eV against a measured 8.9 (Afanas'ev and Stesmans, 2000)."], "quench_ps": 14.4, "partly_crystallised": false, "density_g_cm3": 7.409, "optical_permittivity_zz": 3.861, "gap_ev": {"r2scan": 3.771, "hse06": 4.875, "dielectric_dependent_pbe0": 5.707, "dielectric_dependent_pbe0_with_vibrations": 5.533}, "cations": {"Ga": {"anions_around": 4.55, "median_bond_angstrom": 1.894}, "Hf": {"anions_around": 6.4, "median_bond_angstrom": 2.106}}, "largest_force_left_ev_angstrom": 0.04, "structure_from_learned_potential": {"lattice_angstrom": [[11.133, 0.0, 0.0], [0.0, 11.133, 0.0], [0.0, 0.0, 11.133]], "sites_fractional": [["O", 0.4809, 0.0842, 0.3339], ["Ga", 0.9417, 0.959, 0.6049], ["O", 0.5215, 0.7701, 0.6738], ["O", 0.8814, 0.9714, 0.1327], ["Ga", 0.1517, 0.5901, 0.2683], ["O", 0.2678, 0.4447, 0.5601], ["Ga", 0.312, 0.7131, 0.4639], ["O", 0.6333, 0.9235, 0.5392], ["O", 0.9221, 0.319, 0.8117], ["Hf", 0.0968, 0.8935, 0.3482], ["O", 0.4176, 0.0378, 0.5934], ["Hf", 0.6197, 0.6527, 0.7785], ["O", 0.2174, 0.012, 0.9859], ["Hf", 0.5922, 0.7351, 0.499], ["O", 0.7336, 0.7525, 0.3859], ["O", 0.7187, 0.6492, 0.6118], ["O", 0.7366, 0.823, 0.8098], ["Hf", 0.528, 0.9531, 0.6924], ["Ga", 0.172, 0.1611, 0.3405], ["O", 0.9147, 0.7026, 0.9011], ["O", 0.5314, 0.4055, 0.9972], ["Ga", 0.7212, 0.0534, 0.4899], ["Ga", 0.3858, 0.9927, 0.4404], ["O", 0.7763, 0.5355, 0.8136], ["Hf", 0.0469, 0.0471, 0.0716], ["O", 0.4264, 0.8301, 0.4421], ["O", 0.2336, 0.9544, 0.7386], ["O", 0.4571, 0.3231, 0.6965], ["Ga", 0.596, 0.2475, 0.6517], ["Hf", 0.8743, 0.6722, 0.4726], ["O", 0.4819, 0.5366, 0.7474], ["O", 0.3785, 0.8, 0.08], ["Hf", 0.4915, 0.5055, 0.3151], ["O", 0.9473, 0.7811, 0.3315], ["O", 0.3085, 0.2042, 0.4535], ["Hf", 0.7958, 0.8564, 0.2483], ["O", 0.7643, 0.0316, 0.3284], ["Hf", 0.1016, 0.3407, 0.0761], ["O", 0.8587, 0.301, 0.3455], ["Hf", 0.6024, 0.0607, 0.2011], ["O", 0.173, 0.6574, 0.1062], ["Ga", 0.8649, 0.2092, 0.9244], ["Hf", 0.2655, 0.1006, 0.8371], ["O", 0.5121, 0.3853, 0.4724], ["O", 0.8619, 0.4785, 0.4871], ["O", 0.6097, 0.883, 0.2383], ["O", 0.5217, 0.6331, 0.1823], ["Hf", 0.2025, 0.8287, 0.0262], ["Hf", 0.8563, 0.8745, 0.956], ["O", 0.2009, 0.2, 0.1791], ["O", 0.9765, 0.8813, 0.7534], ["O", 0.4912, 0.1733, 0.1005], ["O", 0.633, 0.3914, 0.2619], ["Ga", 0.871, 0.1588, 0.2533], ["O", 0.6442, 0.5566, 0.4129], ["O", 0.1773, 0.7277, 0.8639], ["O", 0.9548, 0.2211, 0.0926], ["O", 0.3174, 0.5586, 0.2648], ["O", 0.7249, 0.189, 0.1716], ["O", 0.0832, 0.9005, 0.5365], ["O", 0.031, 0.8793, 0.9874], ["O", 0.2165, 0.685, 0.6004], ["O", 0.4395, 0.6057, 0.482], ["Ga", 0.4608, 0.2391, 0.4024], ["O", 0.3933, 0.2218, 0.8923], ["O", 0.0416, 0.4822, 0.9662], ["Ga", 0.8802, 0.5523, 0.9529], ["Hf", 0.1418, 0.8183, 0.7073], ["Ga", 0.9944, 0.3978, 0.3794], ["O", 0.618, 0.1117, 0.7449], ["O", 0.0453, 0.4102, 0.6463], ["O", 0.1867, 0.2111, 0.7026], ["O", 0.1231, 0.2171, 0.9276], ["O", 0.76, 0.7782, 0.0885], ["O", 0.2774, 0.3727, 0.0429], ["Ga", 0.1822, 0.5713, 0.9241], ["Hf", 0.7093, 0.3863, 0.4321], ["Ga", 0.3564, 0.2642, 0.1379], ["Hf", 0.547, 0.1232, 0.924], ["O", 0.3467, 0.5727, 0.962], ["O", 0.0953, 0.2782, 0.4373], ["O", 0.7023, 0.2335, 0.9412], ["O", 0.6043, 0.9802, 0.0288], ["O", 0.6271, 0.1975, 0.4868], ["O", 0.1943, 0.7407, 0.3514], ["O", 0.4372, 0.9992, 0.8474], ["O", 0.86, 0.8185, 0.5707], ["O", 0.8063, 0.4607, 0.0615], ["Ga", 0.1274, 0.5422, 0.5821], ["Ga", 0.3589, 0.6294, 0.1156], ["Ga", 0.2131, 0.2871, 0.5593], ["Hf", 0.5645, 0.7889, 0.0825], ["O", 0.0211, 0.0795, 0.2868], ["O", 0.5751, 0.6916, 0.9395], ["O", 0.9106, 0.055, 0.921], ["O", 0.8573, 0.0886, 0.5719], ["O", 0.1365, 0.911, 0.1742], ["O", 0.7193, 0.3583, 0.6245], ["Ga", 0.4301, 0.4661, 0.6012], ["Ga", 0.0975, 0.3259, 0.7923], ["O", 0.0599, 0.5584, 0.4228], ["O", 0.2205, 0.4445, 0.8141], ["Ga", 0.8661, 0.7464, 0.731], ["Hf", 0.8642, 0.4484, 0.6817], ["Hf", 0.6732, 0.353, 0.0878], ["Hf", 0.401, 0.413, 0.8762], ["O", 0.2366, 0.0068, 0.3742], ["O", 0.0688, 0.4415, 0.2283], ["O", 0.4111, 0.3373, 0.2733], ["O", 0.9612, 0.6246, 0.6495]]}, "structure_after_r2scan": {"lattice_angstrom": [[10.997, 0.156, 0.089], [0.156, 11.023, 0.278], [0.089, 0.278, 11.258]], "sites_fractional": [["O", 0.4885, 0.0783, 0.3542], ["Ga", 0.9426, 0.9539, 0.5843], ["O", 0.5401, 0.7658, 0.6842], ["O", 0.8744, 0.9751, 0.128], ["Ga", 0.1532, 0.5995, 0.2709], ["O", 0.2707, 0.4398, 0.5588], ["Ga", 0.3167, 0.7264, 0.4679], ["O", 0.6333, 0.9275, 0.5393], ["O", 0.9024, 0.3063, 0.7804], ["Hf", 0.1095, 0.9028, 0.3231], ["O", 0.4461, 0.0548, 0.631], ["Hf", 0.6082, 0.6224, 0.7865], ["O", 0.2034, 0.0048, 0.9178], ["Hf", 0.6055, 0.7308, 0.5046], ["O", 0.7593, 0.7492, 0.3968], ["O", 0.7141, 0.6259, 0.6294], ["O", 0.7393, 0.8789, 0.802], ["Hf", 0.5835, 0.9364, 0.7134], ["Ga", 0.164, 0.1552, 0.3602], ["O", 0.8823, 0.7091, 0.8942], ["O", 0.5214, 0.396, 0.9984], ["Ga", 0.7225, 0.0554, 0.485], ["Ga", 0.3884, 0.0044, 0.4829], ["O", 0.771, 0.5172, 0.8252], ["Hf", 0.0284, 0.0655, 0.0227], ["O", 0.433, 0.8398, 0.4708], ["O", 0.2482, 0.942, 0.6752], ["O", 0.4581, 0.3199, 0.6976], ["Ga", 0.5975, 0.2465, 0.6461], ["Hf", 0.9181, 0.697, 0.4732], ["O", 0.4632, 0.5306, 0.7512], ["O", 0.3756, 0.8036, 0.062], ["Hf", 0.488, 0.5101, 0.315], ["O", 0.9676, 0.7816, 0.3081], ["O", 0.3176, 0.1934, 0.4714], ["Hf", 0.8012, 0.8499, 0.2456], ["O", 0.766, 0.0217, 0.3302], ["Hf", 0.0897, 0.3396, 0.0937], ["O", 0.8608, 0.3035, 0.3542], ["Hf", 0.5998, 0.0537, 0.2144], ["O", 0.1687, 0.6747, 0.1122], ["Ga", 0.802, 0.1874, 0.8352], ["Hf", 0.3085, 0.0713, 0.7809], ["O", 0.5125, 0.3884, 0.4712], ["O", 0.8676, 0.4988, 0.4773], ["O", 0.6083, 0.8711, 0.2431], ["O", 0.5154, 0.6319, 0.1721], ["Hf", 0.1929, 0.8389, 0.0155], ["Hf", 0.8369, 0.8817, 0.9648], ["O", 0.2009, 0.217, 0.2094], ["O", 0.9861, 0.8911, 0.7368], ["O", 0.4746, 0.1518, 0.108], ["O", 0.6398, 0.4088, 0.2611], ["Ga", 0.8746, 0.1562, 0.2686], ["O", 0.6387, 0.5705, 0.4073], ["O", 0.1725, 0.7309, 0.8597], ["O", 0.9713, 0.2034, 0.1364], ["O", 0.314, 0.5454, 0.2534], ["O", 0.7159, 0.1919, 0.1881], ["O", 0.0581, 0.849, 0.5118], ["O", 0.0148, 0.8772, 0.9818], ["O", 0.2262, 0.6768, 0.6035], ["O", 0.4391, 0.6083, 0.4833], ["Ga", 0.4681, 0.2383, 0.4077], ["O", 0.387, 0.205, 0.8847], ["O", 0.0359, 0.4922, 0.9733], ["Ga", 0.873, 0.5516, 0.9537], ["Hf", 0.1448, 0.8095, 0.6964], ["Ga", 0.9941, 0.4062, 0.3846], ["O", 0.6571, 0.1271, 0.7569], ["O", 0.0413, 0.4132, 0.6493], ["O", 0.1887, 0.206, 0.7092], ["O", 0.0804, 0.2327, 0.9431], ["O", 0.7612, 0.7682, 0.0966], ["O", 0.2683, 0.3558, 0.0388], ["Ga", 0.1753, 0.5689, 0.9147], ["Hf", 0.7141, 0.4003, 0.4285], ["Ga", 0.3527, 0.2639, 0.1516], ["Hf", 0.5435, 0.1211, 0.9391], ["O", 0.3365, 0.5648, 0.9617], ["O", 0.0976, 0.283, 0.4478], ["O", 0.6899, 0.2309, 0.951], ["O", 0.6207, 0.9765, 0.036], ["O", 0.632, 0.2018, 0.4863], ["O", 0.2183, 0.7484, 0.3397], ["O", 0.4676, 0.9838, 0.85], ["O", 0.8381, 0.8213, 0.5807], ["O", 0.8076, 0.4552, 0.068], ["Ga", 0.1338, 0.5399, 0.5886], ["Ga", 0.3502, 0.6308, 0.1067], ["Ga", 0.2148, 0.2855, 0.5644], ["Hf", 0.5634, 0.7882, 0.0814], ["O", 0.0141, 0.0679, 0.3419], ["O", 0.5934, 0.7072, 0.9321], ["O", 0.8874, 0.062, 0.9065], ["O", 0.8563, 0.0903, 0.5682], ["O", 0.1409, 0.9515, 0.1495], ["O", 0.7165, 0.3662, 0.617], ["Ga", 0.4295, 0.4661, 0.6002], ["Ga", 0.0846, 0.3158, 0.7939], ["O", 0.0754, 0.5684, 0.4288], ["O", 0.2097, 0.439, 0.8126], ["Ga", 0.8648, 0.7651, 0.7361], ["Hf", 0.8553, 0.4638, 0.6728], ["Hf", 0.6716, 0.3517, 0.0927], ["Hf", 0.387, 0.3962, 0.8801], ["O", 0.2398, 0.9997, 0.3983], ["O", 0.0599, 0.4561, 0.2342], ["O", 0.4273, 0.3329, 0.2726], ["O", 0.9705, 0.6352, 0.6549]]}, "run_times": ["r²SCAN and HSE06 on the channel's crystal in our DFT code (8 atoms): 120 s on 16 vCPUs (Intel Xeon).", "melt, quench and vibrations of the glass with PET-MAD, 6 runs (110 atoms): 1,076 to 1,685 s each on 4 vCPUs (Intel Xeon).", "r²SCAN relaxation of the glass in our DFT code, 6 runs (110 atoms): 216 to 539 s each on 16 vCPUs (AMD EPYC).", "levels of the glass in our DFT code, once with HSE06 and twice with dielectric-dependent PBE0, 6 runs (110 atoms): 463 to 854 s each on 16 vCPUs (AMD EPYC, Intel Xeon).", "melt and quench of the insulator on the channel with PET-MAD, 10 runs (225 atoms): 905 to 1,624 s each on 16 vCPUs (AMD EPYC, Intel Xeon).", "r²SCAN relaxation of the stack in our DFT code, 10 runs (225 atoms): 192 to 429 s each on 16 vCPUs (AMD EPYC, Intel Xeon)."]}